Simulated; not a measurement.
{"formula": "KTe2I8", "space_group": "C2/m", "property": "electric field gradients and quadrupole couplings", "method": {"name": "r²SCAN+rVV10", "program": "dft", "known_error": "In our tests on 74 crystals, 83 quadrupole couplings of various elements lay typically 10% from the measured ones, and within 25% four times in five, though small ones can be far off."}, "notes": ["The gradients are for atoms at rest. Vzz is the tensor's principal value of largest size. A coupling is the size of eQVzz/h, for the isotope's tabulated quadrupole moment Q (Stone, IAEA, INDC(NDS)-0833, 2021). A site's number counts its element's sites in the structure's order.", "Spin–orbit coupling is left out, which can move the gradients at and beside Te and I. In our tests it moved some heavy elements' by next to nothing, and Bi's in Bi₂Se₃ by over half."], "caution": "Some of these results are doubtful; see the notes after them.", "values": {"sites": {"K": {"Vzz_1e21_V_per_m2": 0.63, "asymmetry": 0.87, "isotope": "39K", "quadrupole_coupling_size_MHz": 0.925, "highest_NQR_line_MHz": 0.517}, "Te": {"Vzz_1e21_V_per_m2": -30.2, "asymmetry": 0.18}, "I1": {"Vzz_1e21_V_per_m2": 93.1, "asymmetry": 0.1, "Vzz_axis": "along b (towards a neighbouring Te)", "isotope": "127I", "quadrupole_coupling_size_MHz": 1550, "highest_NQR_line_MHz": 464}, "I2": {"Vzz_1e21_V_per_m2": 83.3, "asymmetry": 0.06, "Vzz_axis": "along a (towards a neighbouring Te)", "isotope": "127I", "quadrupole_coupling_size_MHz": 1386, "highest_NQR_line_MHz": 416}, "I3": {"Vzz_1e21_V_per_m2": 78.6, "asymmetry": 0.02, "Vzz_axis": "towards a neighbouring Te", "isotope": "127I", "quadrupole_coupling_size_MHz": 1308, "highest_NQR_line_MHz": 392}, "I4": {"Vzz_1e21_V_per_m2": -40.1, "asymmetry": 0.17, "Vzz_axis": "along b", "isotope": "127I", "quadrupole_coupling_size_MHz": 666, "highest_NQR_line_MHz": 199}}}, "structure": {"cell": {"a": 16.796, "b": 6.126, "c": 9.354, "beta": 105.15}, "sites": [["K", "2a", 0, 0, 0], ["Te", "4i", 0.3812, 0, 0.3138], ["I", "4i", 0.1098, 0, 0.6859], ["I", "4i", 0.2159, 0, 0.3214], ["I", "4i", 0.3568, 0, 0.0017], ["I", "4i", 0.431, 0, 0.658]], "relaxed_in": "r²SCAN+rVV10", "starting_structure": "a calculated one from the Alexandria database"}, "ground_state": {"method": "r²SCAN+rVV10", "program": "dft", "energy_above_hull_meV_per_atom": 37, "magnetic_order": "none"}, "notes_on_the_results": {"notes": ["By Löwdin's projections, I1's p orbital along the axis of Vzz holds 1.34 electrons, and the two across it 1.95 each on average; I2's p orbital along the axis of Vzz holds 1.35 electrons, and the two across it 1.93 each on average; I3's p orbital along the axis of Vzz holds 1.37 electrons, and the two across it 1.94 each on average. These counts move charge from anions to cations, so they compare only between sites with like neighbours, and to about 0.03 electron. In our tests such counts followed large changes of a gradient, but not always those of about 10%.", "At K and Te, a coarser mesh of k-points may change the gradient by up to a quarter, or by 0.04 × 10²¹ V/m² where it is small.", "Where the asymmetry is near 1, Vzz's sign and axis say little.", "The remaining notes are on the crystal's structure and ground state.", "The crystal's relaxation moved far from the starting structure.", "The crystal's strongest bonds, judged by their lengths, formed layers before its relaxation, and now form a three-dimensional network.", "In our runs, under 1% of the halogen-rich crystals that began from a measured structure were metals without moments. So the real crystal may distort, split its valences or take moments, and have a gap, though HSE06 seldom opened one in such a metal's own structure."]}, "run_times": {"this_property": ["r²SCAN+rVV10 single point with electric field gradients, 2 runs (11 atoms): 44 s (192 k-points) and 49 s (432 k-points) on 16 vCPUs (Intel Xeon).", "r²SCAN+rVV10 single point (11 atoms, 192 k-points): 37 s on 16 vCPUs (Intel Xeon).", "Together these used 35 vCPU-minutes."]}}